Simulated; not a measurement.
{"formula": "RuI2Cl", "space_group": "Amm2", "property": "Mössbauer parameters", "of": {"nucleus": "99Ru"}, "method": {"name": "r²SCAN+rVV10", "program": "dft", "known_error": "In our tests its isomer shifts missed 11 measured ones by 0.06 mm/s on average, of a range of 1.9."}, "notes": ["The parameters are for atoms at rest. Velocities are for the γ ray of 89.4 keV. The coupling is eQVzz, for the excited level's tabulated quadrupole moment Q of +231 mb (Stone, IAEA, INDC(NDS)-0833, 2021).", "The isomer shift is against Ru metal, from the density at the nucleus by a straight line that is fitted to the measured shifts of 11 sites. Four of those are complex ions, which we calculated in salts of our own choice. We haven't compared this nucleus's calculated couplings with measured ones.", "Spin–orbit coupling is left out, which can move the gradients at and beside I. In our tests it moved some heavy elements' by next to nothing, and Bi's in Bi₂Se₃ by over half."], "caution": "The crystal's structure or ground state is in some doubt; see the notes after the results.", "structure": {"cell": {"a": 6.002, "b": 11.639, "c": 6.878}, "sites": [["Ru", "4c", 0.2788, 0, 0], ["I", "2a", 0, 0, 0.3117], ["I", "2b", 0.5, 0, 0.6669], ["I", "4d", 0, 0.1583, 0.8526], ["Cl", "4e", 0.5, 0.1463, 0.1429]], "relaxed_in": "r²SCAN+rVV10", "starting_structure": "a calculated one from the Open Quantum Materials Database"}, "values": {"sites": {"Ru": {"isomer_shift_mm_per_s": -0.68, "quadrupole_coupling_mm_per_s": 1.18, "Vzz_1e21_V_per_m2": 15.3, "asymmetry": 0.07, "Vzz_axis": "along a (towards a neighbouring Ru)"}}}, "ground_state": {"method": "r²SCAN+rVV10", "program": "dft", "energy_above_hull_meV_per_atom": 17, "magnetic_order": "none"}, "notes_on_the_results": {"notes": ["By Löwdin's projections, Ru's d orbitals hold 7.15 electrons, and dxy + dx²−y² − (dxz + dyz)/2 − dz² is +0.42, with z along the axis of Vzz. These counts move charge from anions to cations, so they compare only between sites with like neighbours, and to about 0.03 electron. A positive imbalance makes Vzz more positive, but uneven p orbitals, which aren't counted, often outweigh it.", "The remaining notes are on the crystal's structure and ground state.", "The ground state's bands, in r²SCAN+rVV10, touch or overlap only slightly, and that functional can close a real gap.", "Spin–orbit coupling takes the ground state's density of states at the Fermi level from 0.11 to 0.06 per eV per atom."]}, "run_times": {"this_property": ["r²SCAN+rVV10 single point with electric field gradients, 2 runs (8 atoms): 10 s (768 k-points) and 45 s (1,728 k-points) on 16 vCPUs.", "r²SCAN+rVV10 single point (8 atoms, 360 k-points): 65 s on 4 vCPUs (Intel Xeon).", "Together these used 19 vCPU-minutes."]}}